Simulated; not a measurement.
{"formula": "Ba3SrSb2O9", "space_group": "P-1", "property": "doping limits", "method": {"name": "r²SCAN supercells of the charged native defects, at one k-point, corrected for their size, and set against HSE06's band edges", "program": "VASP 6.6.1, with our DFT code for the band edges and the permittivity, and pydefect 0.10.1 for the correction", "known_error": "Where two crystals' limits differed by 0.75 eV or more, the one with the lower value had reached the higher measured carrier density in 26 of 26 p-type pairs, mostly against three oxides, and 36 of 47 n-type ones, and in wide gaps the limits can be too hopeful by 0.7 eV or more."}, "notes": ["A limit is the Fermi level at which the first of these native defects costs nothing, and says nothing of whether a dopant dissolves or is shallow.", "The remaining notes are on the crystal's structure and ground state.", "The gap in r²SCAN is typically 20 to 30% too narrow, by our tests."], "values": {"host_band_gap_eV": 5.12, "p_type_limit_above_valence_band_eV": 1.43, "n_type_limit_below_conduction_band_eV": null, "growth_for_these_limits": "the best for each doping"}, "structure": {"cell": {"a": 6.114, "b": 6.118, "c": 15.173, "alpha": 90.17, "beta": 91.99, "gamma": 119.79}, "sites": [["Ba", "2i", 0.0115, 1.005, 0.2498], ["Ba", "2i", 0.3087, 0.6465, 0.9067], ["Ba", "2i", 0.3567, 0.6781, 0.5976], ["Sr", "1a", 0, 0, 0], ["Sr", "1b", 0, 0, 0.5], ["Sb", "2i", 0.3087, 0.6493, 0.344], ["Sb", "2i", 0.3591, 0.6874, 0.1562], ["O", "2i", 0.0542, 0.5641, 0.2346], ["O", "2i", 0.0815, 0.327, 0.3939], ["O", "2i", 0.1761, 0.8421, 0.3981], ["O", "2i", 0.1774, 0.3999, 0.0767], ["O", "2i", 0.2756, 0.908, 0.0906], ["O", "2i", 0.3131, 0.1996, 0.891], ["O", "2i", 0.4151, 0.2602, 0.5713], ["O", "2i", 0.4378, 0.486, 0.2544], ["O", "2i", 0.5151, 0.9468, 0.2612]], "relaxed_in": "r²SCAN", "starting_structure": "a measured one from the Crystallography Open Database"}, "ground_state": {"method": "r²SCAN", "program": "our DFT code", "energy_above_hull_meV_per_atom": 0, "magnetic_order": "none"}, "notes_on_the_results": {"notes": ["The limits are from vacancies of Ba, Sr, Sb and O; interstitial Ba, Sr, Sb and O; the antisites O on Ba, O on Sr, O on Sb, Ba on O, Sr on O, Sb on O, Sb on Ba, Sb on Sr and Sr on Sb. Of the sites of O, only three were calculated. Net charges are in brackets, with any spin. With its electrons paired, each is taken at its usual charges, or, if it has none, at growing charges of both signs, up to one that is too great for it, and beyond 4 only as far as its ions' full charges lead. Unpaired electrons are tried where one of those states has a level for them. A listed state needn't be the defect's stable one anywhere in the gap, and at a high charge may include carriers that the host traps beside it. The supercell has 90 atoms, and its images lie 10.6 Å apart. There, at one mean-value k-point, away from Γ, VASP relaxed 211 defect structures with PBEsol, and then, with r²SCAN, each defect's best at each charge that it held. A relaxation stops, often at its first step in the second functional, once it is predicted to gain under 4 meV more in the first or 8 meV in the second, and that gain is counted. One that runs out of steps may have up to 50 meV left. The size correction (after Kumagai and Oba) uses a static permittivity of 16 to 28 by axis.", "Aligned by the mean electrostatic potential, HSE06's valence-band top lies 0.80 eV below r²SCAN's, and its conduction-band bottom 0.24 eV above r²SCAN's, whose gap is 4.09 eV with the supercell's settings. These values leave out spin–orbit coupling, which hardly changes the ground state's gap. The chemical potentials are bounded by the crystal's competing phases, calculated in our DFT code with r²SCAN at 0 K, and by O₂ at 1000 K and 1 bar, with free energies from CODATA and the NIST-JANAF tables. Any lower form of its own formula is ignored.", "p-type limit: 1.43 eV, counted from the valence-band top into the gap. With the Fermi level there, the O vacancy (2+) costs nothing. This is in the growth that favours p-type doping most, with chemical potentials, counted from the elements at 0 K, of −4.42 eV for Ba, −4.85 eV for Sr, −5.05 eV for Sb and −1.10 eV for O, in equilibrium with O₂ gas at 1000 K and 1 bar, solid BaO from the Materials Project and solid SrO from the Materials Project.", "In that growth, with the Fermi level at the valence-band top, the formation energies, in the order in which the donors would pin it, are −2.86 eV for the O vacancy (2+), −2.93 eV for Sb on Sr (3+), −3.87 eV for Sr on O (4+), −3.54 eV for Ba on O (4+), −1.05 eV for interstitial Sr (2+), −1.19 eV for Sr on O (3+, spin 1/2), −0.77 eV for interstitial Ba (2+), −1.58 eV for Sb on O (5+), −0.86 eV for Ba on O (3+, spin 1/2), −0.15 eV for Sb on Sr (2+, spin 1/2), 0.06 eV for Sb on Ba (3+), 0.68 eV for Sb on O (4+, spin 1/2), 0.65 eV for Sr on O (2+), 1.00 eV for interstitial Sb (3+), 0.39 eV for the O vacancy (+, spin 1/2), 1.05 eV for Ba on O (2+), 1.96 eV for Sb on Ba (2+, spin 1/2), 4.03 eV for Sb on O (3+), 3.84 eV for interstitial Sb (2+, spin 1/2), 3.99 eV for O on Ba (2+), 2.07 eV for Sb on Sr (+), 2.44 eV for interstitial Sr (+, spin 1/2), 5.23 eV for Sb on O (2+, spin 1/2), 3.04 eV for Sb on Ba (+), 6.23 eV for O on Sr (2+), 4.29 eV for O on Ba (+, spin 1/2), 4.67 eV for O on Sb (+, spin 1), 5.01 eV for Sr on O (+, spin 1/2), 5.10 eV for O on Sr (+, spin 1/2), 5.39 eV for Ba on O (+, spin 1/2) and 7.95 eV for Sb on O (+). Where a defect costs more at a greater charge, by these energies it never takes that charge with the Fermi level in the gap. For interstitial Ba (3+), interstitial Sb (5+), a lower form of interstitial Sb (3+), a lower form of O on Sr (2+), a lower form of Ba on O (4+), a lower form of Sb on O (3+), a lower form of Sb on O (5+) and Sb on O (7+) there is only a rough estimate from PBEsol, by which each would pin the Fermi level later. Around the O vacancy (2+), one O atom nearby moves 1.7 Å, to lie between two empty sites, and then has 2 Sb at 1.98 to 2.04 Å and 1 Ba at 2.75 Å.", "n-type limit: not settled, since a calculation gave no energy for interstitial O (2−) and the whole cell rearranged around O on Ba (4−), O on Sr (4−) and one form of O on Sb (7−), which might pin first. The structures that did settle put it at 0.72 eV or more, counted from the conduction-band bottom into the gap. With the Fermi level at that value, the Ba vacancy (2−) and Sr on Sb (3−) cost nothing. This is with chemical potentials, counted from the elements at 0 K, of −2.65 eV for Ba, −3.07 eV for Sr, −0.57 eV for Sb and −2.88 eV for O, in equilibrium with solid SrO from the Materials Project and solid Ba₃Sb₂O₆ from the Materials Project.", "In that growth, with the Fermi level at the conduction-band bottom, the formation energies, in the order in which the acceptors would pin it, are −1.44 eV for the Ba vacancy (2−), −2.16 eV for Sr on Sb (3−), −1.31 eV for the Sr vacancy (2−), −3.17 eV for the Sb vacancy (5−), −0.97 eV for the Sb vacancy (4−, spin 1/2), −1.33 eV for O on Sb (7−), −0.07 eV for O on Sb (5−), 0.05 eV for O on Sb (6−, spin 1/2), 0.96 eV for Sb on O (3−), 1.39 eV for Sr on O (4−), 0.72 eV for Sr on Sb (2−, spin 1/2), 2.12 eV for O on Sb (4−, spin 1/2), 2.05 eV for Sr on O (3−, spin 1/2), 3.54 eV for O on Sb (3−), 2.41 eV for O on Ba (2−), 2.52 eV for Sb on O (2−, spin 1/2), 2.58 eV for Sr on O (2−), 2.68 eV for O on Sr (2−), 3.14 eV for Ba on O (2−), 5.70 eV for O on Sb (2−, spin 1/2), 2.89 eV for Sb on O (−), 3.37 eV for the Ba vacancy (−, spin 1/2), 3.74 eV for Sr on O (−, spin 1/2), 4.27 eV for Ba on O (−, spin 1/2), 5.48 eV for O on Ba (−, spin 1/2), 5.75 eV for O on Sr (−, spin 1/2) and 8.63 eV for O on Sb (−). Where a defect costs more at a greater charge, by these energies it never takes that charge with the Fermi level in the gap. For a lower form of Ba on O (2−), Ba on O (4−) and a lower form of Sr on O (4−) there is only a rough estimate from PBEsol, by which each would pin the Fermi level later. Around the Ba vacancy (2−), its 7 nearest O (at first 2.67 to 3.23 Å away) move by 0.1 to 0.5 Å outwards.", "HSE06 often falls short in a gap this wide. DD-RSH-CAM, a hybrid whose exact exchange follows the crystal's screening in r²SCAN, puts the band edges 6.8 eV apart, by our DFT code and without spin–orbit coupling. In oxides that is often 0.5 eV or more too wide. With its edges in place of HSE06's, the same defects would give a p-type limit of 2.61 eV. In our tests on four oxides and nitrides, published n-type limits lay within about 0.2 eV of DD-RSH-CAM's, and three p-type ones between the two hybrids'.", "Interstitial Sr (3+), O on Ba (4+), O on Ba (3+), O on Sr (4+), O on Sr (3+), O on Sb (3+) and O on Sb (2+) are left out, since each doesn't hold that charge here, and takes electrons from the valence band or from distant atoms. Whether a defect holds a charge was tested only in PBEsol or r²SCAN, so a state that is left out might be held with the Fermi level between r²SCAN's band edge and HSE06's. One of the runs for each of Sr on O (4+), Sb on O (7+), O on Ba (4−), O on Sr (4−) and O on Sb (−) gave no usable energy, so a cheaper form may have been missed. A hole or an electron in a wide orbital that is made of a band's own states is taken to move with that band's edge from r²SCAN to HSE06. The formation energies above include that change, which is 1.60 eV for O on Sr (2+) and 0.80 eV for the Ba vacancy (−, spin 1/2)."]}, "run_times": {"this_property": ["Our DFT code, r²SCAN single point (30 atoms, 24 k-points): 8 s on 16 vCPUs (Intel Xeon).", "Our DFT code, HSE06 single point with band energies (30 atoms, 12 k-points, bands at 4 k-points): 5.0 min on 16 vCPUs (Intel Xeon).", "Our DFT code, r²SCAN single point with band energies (30 atoms, 50 k-points, bands at 4 k-points): 22 s on 16 vCPUs (Intel Xeon).", "Our DFT code, r²SCAN DFPT Γ-point phonons, permittivity and Born charges with their ground state (30 atoms, 24 k-points, further k-points of its own for the field's response): 2.7 min on 16 vCPUs (AMD EPYC).", "pydefect, finite-size charge corrections, 262 runs: 1 to 4 s each on 4 vCPUs, summing to 9.8 min.", "Our DFT code, r²SCAN DFPT permittivity and Born charges with their ground state (30 atoms, 24 k-points, further k-points of its own for the field's response): 39 s on 16 vCPUs (AMD EPYC).", "Our DFT code, RPA@r²SCAN dielectric matrix at one q-point with its ground state (30 atoms, 4 k-points, 2,053 empty bands, 150 eV screening cutoff): 4.3 min on 16 vCPUs (Intel Xeon).", "Our DFT code, DD-RSH-CAM single point (30 atoms, 12 k-points): 5.0 min on 16 vCPUs (Intel Xeon).", "Our DFT code, DD-RSH-CAM's screened stand-in single point with band energies (30 atoms, 12 k-points, bands at 4 k-points): 6.3 min on 16 vCPUs (Intel Xeon).", "Its runs, timed or not, include those on the perfect crystal, and any on an element, but not those behind its hull of competing phases."]}}